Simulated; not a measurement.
{"formula": "Tm2CoIn8", "space_group": "P4/mmm", "property": "orbital make-up of the electronic states", "method": {"name": "r²SCAN, with Löwdin's projections of the states", "program": "our DFT code", "known_error": "In our tests on 61 crystals, our DFT code and VASP agreed within 0.05 eV on a centre and 1 point on a share nine times in ten, but another choice of orbitals often changes a share by 10 to 60% of itself, and typically moves a centre by 0.1 eV, or by 0.3 for an early metal's d and 0.7 for a metal's p."}, "notes": ["Our DFT code projects the states on free atoms' orbitals, made orthogonal by Löwdin's method, and our own script averages over energy, so counts and shares are approximate.", "The remaining notes are on the crystal's structure and ground state.", "Tm is calculated as trivalent, with its 4f electrons held in the core, so their moment and levels are left out. Its PAW file is pslibrary's, regenerated with an added f projector that was set by agreement with VASP."], "caution": "The crystal's structure or ground state is in some doubt; see the notes after the results.", "structure": {"cell": {"a": 4.536, "c": 12}, "sites": [["Tm", "2g", 0, 0, 0.3072], ["Co", "1a", 0, 0, 0], ["In", "2e", 0, 0.5, 0.5], ["In", "2h", 0.5, 0.5, 0.3067], ["In", "4i", 0, 0.5, 0.1197]], "relaxed_in": "r²SCAN", "starting_structure": "a calculated one from the Materials Project"}, "values": {"filled_shells": null, "shares_at_the_fermi_level_percent": null}, "ground_state": {"method": "r²SCAN", "program": "our DFT code", "energy_above_hull_meV_per_atom": 0, "magnetic_order_without_4f_moments": "antiferromagnetic", "kind_of_order_is_decided_in_this_method": false}, "notes_on_the_results": {"notes": ["A run for this analysis departs from the ground state's: a moment differs by 0.18 μB. So one of the two isn't converged, or they are in different states. For that reason its figures, which follow, don't count as the crystal's values. Filled states per atom, of the shells that this analysis covers, with their centre, and in brackets their mean energies around the 10% and the 90% mark: Tm 5d, 2.4 electrons at −2.49 eV (−6.31 to −0.54); Co 3d, 8.1 electrons at −1.37 eV (−2.57 to −0.64); In 5s, 1.1 electrons at −5.84 eV (−8.98 to −2.22); In 5p, 2.0 electrons at −3.47 eV (−7.73 to −0.89). Energies are from the Fermi level, and states are counted down to −12 eV, or −17 for Tm 5d, In 5s and In 5p. A shell may have gaps between its marks, and a little weight in a distant band can pull either one far out. The d shell of Tm is wide enough to take in part of its neighbours' states, so its count can be too high.", "A run for this analysis departs from the ground state's: a moment differs by 0.18 μB. So one of the two isn't converged, or they are in different states. For that reason its figures, which follow, don't count as the crystal's values. States at the Fermi level, per eV and per atom of each element: Tm 5d 0.419, Co 3d 0.858, In 5s 0.073 and In 5p 0.201. So the states there are 21% Tm 5d, 21% Co 3d, 14% In 5s, 40% In 5p and 4% in other orbitals. The d shell of Tm is wide enough to take in part of its neighbours' states, so its share can be too high. All the states, of both spins, per eV and atom: 0.368 at the Fermi level. Below it they average 0.336 over 0.3 eV and 0.644 over 1.5 eV, and above it 0.419 and 0.428. Within 1.5 eV of the Fermi level, and averaged over about 0.1 eV, that density is highest (1.04) at −1.05 eV, and stays above half of that from −2.53 to −0.68 eV, which reaches beyond those 1.5 eV. It is lowest (0.32) at −0.15 eV.", "The remaining notes are on the crystal's structure and ground state.", "The magnetic order is undecided, since the lowest states are too close to rank with confidence. Only some starts reach its moments, and DFT often gives such a metal moments that the real one lacks, so this one's may not be real."]}, "run_times": {"this_property": ["Our DFT code, r²SCAN single point with density of states, 4 runs (22 atoms, 960-point k-mesh for the density of states, spin-polarised): from 3.5 min (200 k-points) to 5.5 min (588 k-points) on 16 vCPUs (AMD EPYC), summing to 18 min."]}}